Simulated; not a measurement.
{"formula": "Ca2MgSi2O7", "space_group": "P-42_1m", "property": "band gap's change with temperature", "method": {"name": "the non-adiabatic theory of Allen, Heine and Cardona, with r²SCAN's electrons and harmonic phonons from displaced atoms in a supercell", "program": "VASP 6.6.1, with our DFT code for the Born charges and the electronic permittivity; UPET 0.3.1 for the learned potentials; phonopy 4.13.0 to test the phonons; and our own scripts for the force constants, the longest polar waves and Fröhlich's estimate", "known_error": "In our tests on tetrahedral group IV, III–V and II–VI semiconductors, 12 slopes near 300 K were typically 12% off measurement, mostly too gentle, and 15 zero-point shifts 40% off (most against the values in Miglio et al., arXiv:2011.12765), mostly too large in size, but other crystals may err far more: in LiH the method missed nearly all of the gap's measured fall from 0 to 300 K."}, "notes": ["The phonons were calculated in one supercell, of 96 atoms and with one wave vector for its electrons, and interpolated to a mesh of 10×10×16, with a correction for longer polar waves.", "A broadening of the levels by 20 meV leaves the polar phonons' part of the slope unsure by about 20%, and usually too steep.", "The interpolation has the atoms' dipoles but not their quadrupoles, which overstates the piezoelectric coupling to sound, and can steepen the gap's fall by a few hundredths of a meV/K.", "Each shift, and each change of the cell, is from the static crystal, whose atoms are at rest. A band edge's shift is positive upward in energy. The edges' wave vectors are the ground state's, and a real or warm crystal may order its valleys otherwise. Excitons, spin–orbit coupling and the phonons' anharmonicity are left out.", "Fröhlich's binding, αħω, is what the field of the polar phonons alone would give a carrier at its band edge, and is only for comparison. Its mass is the square of the mean of √m over directions and over the edge's bands, a polar phonon's energy from the edge.", "The remaining notes are on the crystal's structure and ground state.", "The gap in r²SCAN is typically 20 to 30% too narrow, by our tests."], "caution": "Some of these results are doubtful; see the notes after them.", "structure": {"cell": {"a": 7.821, "c": 4.984}, "sites": [["Ca", "4e", 0.1682, 0.6682, 0.4956], ["Mg", "2a", 0, 0, 0], ["Si", "4e", 0.3591, 0.8591, 0.0689], ["O", "2c", 0, 0.5, 0.8141], ["O", "4e", 0.3582, 0.8582, 0.7477], ["O", "8f", 0.0819, 0.1847, 0.7813]], "relaxed_in": "r²SCAN", "starting_structure": "a calculated one from the Materials Project"}, "values": {"slope_at_300_K_meV_per_K": null, "zero_point_shift_meV": null, "shift_at_300_K_meV": null}, "ground_state": {"method": "r²SCAN", "program": "our DFT code", "energy_above_hull_meV_per_atom": 21, "band_gap_eV": 5.23, "magnetic_order": "none"}, "notes_on_the_results": {"notes": ["No value is given.", "In r²SCAN a phonon branch is imaginary or nearly so between the wave vectors that were calculated.", "Either the crystal is close to a distortion or the interpolation fails, and harmonic averages can't be trusted.", "The run's numbers follow all the same, and may be far off.", "At a fixed lattice, zero-point motion moves the valence edge (at Z) by +490 meV and the conduction edge (at Γ) by −234, and so the gap by −723.", "At 300 K these are +687, −265 and −952 meV.", "For comparison, the long-range field of polar phonons alone would bind a hole by 557 meV (α = 10, with ⟨√m⟩² = 5.2 electron masses), and an electron by 171 meV (α = 3.2, with ⟨√m⟩² = 0.5 electron masses).", "That is Fröhlich's αħω, with ε∞ = 2.8, ε₀ = 10.8 and a mean polar phonon of 54 meV.", "The phonons' mean energy is 55 meV.", "The atoms' root mean square displacements along one axis at 0 and 300 K are, in pm: O 6.4 and 14.8; Mg 5.0 and 9.8; Si 4.4 and 9.4; Ca 5.6 and 14.1.", "The crystal distorts, or has imaginary modes at rest or under a slight strain, in the learned potential PET-OMAD, which relaxes the structure in place of DFT.", "The thermal expansion is left out, since in the learned potential PET-MAD, which relaxes the structure in place of DFT, the crystal's phonons, averaged over its pulls and pushes, have an imaginary mode of 54i cm⁻¹.", "It may be unstable, or turn so under a slight strain, but a potential can also invent such a mode.", "Without the expansion there are no totals.", "At a fixed lattice, the gap changes by −1.299 meV/K near 300 K.", "None of these shifts is settled.", "Halving that mesh moves the shifts at 0 and 300 K by 29 and 2 meV, and the slope by 0.11 meV/K.", "A hole couples so strongly that it may well trap itself, which this theory leaves out.", "Some phonons come out imaginary or next to zero from the interpolation, and the imaginary ones are left out.", "In a first supercell, of 48 atoms, a phonon branch came out imaginary or nearly so between the calculated wave vectors, so the run was repeated in one of 96 atoms, whose result this is.", "In the first supercell the gap's shifts at a fixed lattice, at 0 and 300 K, were −719 and −929 meV, with a slope of −1.233 meV/K, and may be far off.", "In VASP's runs for the vibrations, the gap between the wave vectors of the ground state's edges is 5.22 eV before any shift."]}, "run_times": {"this_property": ["Our DFT code, r²SCAN single point (24 atoms, 45 k-points): 15 s on 4 vCPUs (Intel Xeon Platinum 8488C).", "Our DFT code, r²SCAN DFPT permittivity and Born charges with their ground state (24 atoms, 45 k-points, further k-points of its own for the field's response): 47 s on 4 vCPUs (Intel Xeon).", "The learned potential PET-OMAD, relaxation, and quasi-harmonic phonons in supercells (24-atom unit cell): 5.0 min on 4 vCPUs (AMD EPYC).", "The learned potential PET-MAD, relaxation, and quasi-harmonic phonons in supercells (24-atom unit cell): 6.6 min on 4 vCPUs (AMD EPYC)."]}}